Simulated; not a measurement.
{"formula": "Ba2Pd6GeSb", "space_group": "C2/m", "property": "optical response and colour of a metal", "method": {"name": "r²SCAN", "program": "dft", "known_error": "In our tests on 21 metals, its reflectance near 633 nm missed the measured one by 4 percentage points in the median, but by 19 to 28 in copper, TiN and AuAl₂, and in an earlier test by 38 in VN."}, "notes": ["The spectrum is that of independent particles, without local fields or spin–orbit coupling. The free electrons' damping isn't calculated, but taken as 0.1 eV. The transitions between bands are smeared by 0.1 eV, and their lifetimes, which would smooth peaks and dips, are left out.", "A reflectance is a flat surface's at normal incidence, and the colour is that of its mirror reflection in daylight. They and ε are means over polarisations. The film is free-standing and has that mean ε, and the sunlight is AM1.5G. The sphere is far smaller than the wavelength, and a value for a range is a mean over photon energy.", "The lowest plasmon is taken as the first energy at which ε₁ rises through zero with an ε₂ under 2, or under 5 if that zero is sharp. The strongest peak of energy loss can lie far higher. Over 8 eV ε₁ often grazes zero, so the plasmon can be many eV wide, and another zero could have counted. Its energy hasn't been tested against measurement."], "values": {"unscreened_plasma_energy_of_free_electrons_eV": 2.81, "least_unscreened_plasma_energy_over_polarisations_eV": 2.27, "polarisation_of_plasmon_and_onset": "in the direction in which the crystal conducts best", "lowest_plasmon_eV": 10.27, "interband_onset_eV": null, "reflectance_percent": {"450 nm": 51, "550 nm": 50, "633 nm": 49, "650 nm": 49}, "permittivity_at_633_nm": {"ε1": 2.4, "ε2": 18}, "interband_ε2": {"0.5 eV": 41, "0.75 eV": 28, "1 eV": 18, "1.25 eV": 18, "1.5 eV": 16, "2 eV": 17, "3 eV": 9.3, "5 eV": 4.5}, "colour_CIELAB": {"L*": 76, "a*": 0, "b*": -1, "C*": 1}, "sunlight_absorbed_by_an_opaque_piece_percent": 49, "daylight_through_a_10_nm_film_percent": 28, "width_of_hyperbolic_range_eV": 0.0, "absorption_of_a_small_sphere_in_water_um2_per_um3": {"400 to 700 nm": 19, "700 to 1350 nm": 7.2}, "mean_interband_ε2_from_800_to_2500_nm": 22}, "structure": {"cell": {"a": 12.301, "b": 5.793, "c": 8.359, "beta": 129.49}, "sites": [["Ba", "4i", 0.2534, 0, 0.7076], ["Pd", "4i", 0.2458, 0, 0.1239], ["Pd", "8j", 0.0315, 0.2438, 0.7888], ["Ge", "2a", 0, 0, 0], ["Sb", "2d", 0, 0.5, 0.5]], "relaxed_in": "r²SCAN", "starting_structure": "a calculated one from the Alexandria database"}, "ground_state": {"method": "r²SCAN", "program": "dft", "energy_above_hull_meV_per_atom": 33, "magnetic_order": "none"}, "notes_on_the_results": {"notes": ["The free electrons' plasma energy is 2.81 eV (3.1 nearly perpendicular to the ab plane, 3.0 along b and 2.3 at 7° from a). The plasmon is given for light polarised in the direction in which the crystal conducts best. That polarisation's ε₁ first rises through zero at 1.11 eV, but with an ε₂ of 19 that is too damped to count as a plasmon. The lowest zero that is sharp, or has little loss, is the plasmon at 10.27 eV.", "For light polarised in the direction in which the crystal conducts best, the ε₂ of the transitions between bands is already over 1 at 0.3 eV, the lowest energy that is looked at, so no onset is given. A clear window, in which it stays under 1 just above the plasmon, is looked for only where the plasmon lies under 5 eV.", "At 633 nm, by axis, ε is −3.4 + 22i at 4° from c, 3.4 + 14i along b and 7.3 + 18i nearly perpendicular to the bc plane. Depending on the polarisation, the reflectance runs from 44 to 58%, a contrast of 14 points.", "The absorption of a small sphere of it in water has no strong, clear peak between 0.5 and 5 eV, but rises to 72 μm² per μm³ by 5 eV. The sphere's plasmon needs ε₁ near −3.5 and a small ε₂.", "From 6.87 eV to 8 eV, the highest that is looked at, ε₁ is negative for one polarisation and positive for another, and that is the widest of several such stretches. But to count as hyperbolic it has to be larger in size than ε₂ in both, and no such range is 0.05 eV wide. Within that stretch it comes nearest at 7.76 eV, where ε is −0.53 + 3.4i at 3° from c and 0.57 + 3.7i along b."]}, "run_times": {"this_property": ["r²SCAN single point with independent-particle optics (10 atoms, 288 k-points, 144-point k-mesh for the optics, 184 bands, k·p interpolation between the k-points): 54 s on 16 vCPUs (AMD EPYC)."]}}